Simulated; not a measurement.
{"formula": "TaCrAlC", "space_group": "P6_3mc", "property": "orbital make-up of the electronic states", "method": {"name": "r²SCAN, with Löwdin's projections of the states", "program": "our DFT code", "known_error": "In our tests on 61 crystals, our DFT code and VASP agreed within 0.05 eV on a centre and 1 point on a share nine times in ten, but another choice of orbitals often changes a share by 10 to 60% of itself, and typically moves a centre by 0.1 eV, or by 0.3 for an early metal's d and 0.7 for a metal's p."}, "notes": ["Our DFT code projects the states on free atoms' orbitals, made orthogonal by Löwdin's method, and our own script averages over energy, so counts and shares are approximate.", "A shell's centre is the mean energy of the middle 80% of its filled states, over all its element's atoms, and its marks are the means around their 10% and 90% points. Its count includes its share of the bonds, so a formally empty shell has one too.", "Energies are from the Fermi level, and states are counted down to −17 eV. A shell may have gaps between its marks, so its centre is a mean and needn't be a level. Weight in a distant band can pull a mark far out, and the centre too.", "Densities of states are of both spins, and are converged to about 5%, except beside narrow peaks and in dips. Those at the Fermi level are averaged over about 0.1 eV, so beside a steep edge they take in its tail.", "The rest of the states lies in shells that aren't named, such as most elements' outer s, or in no orbital, as between the atoms. Most metals' empty p shells aren't projected on, so their neighbours' counts and shares take in part of that weight.", "These states are calculated without spin–orbit coupling, which would split Ta 5d.", "The remaining notes are on the crystal's structure and ground state.", "r²SCAN puts the magnetic metals Cr, Fe and Co too low in energy beside many of their compounds, so one that has been made can seem unstable, most of all where that element is among its competing phases.", "A non-collinear magnetic order, of which none was calculated, may be lower.", "r²SCAN can give a metal moments that are too large, or that the real one lacks, and can choose the wrong order."], "caution": "The crystal's structure or ground state is in some doubt; see the notes after the results.", "values": {"filled_shells": {"Ta 5d": {"electrons_per_atom": 4.0, "centre_eV": -3.29, "lower_mark_eV": null, "upper_mark_eV": -0.6}, "Cr 3d": {"electrons_per_atom": 5.0, "centre_eV": -2.52, "lower_mark_eV": -6.0, "upper_mark_eV": -0.5}, "Al 3p": {"electrons_per_atom": 2.2, "centre_eV": -3.34, "lower_mark_eV": -7.2, "upper_mark_eV": -1.1}, "C 2p": {"electrons_per_atom": 3.3, "centre_eV": -4.78, "lower_mark_eV": -6.6, "upper_mark_eV": -2.7}}, "states_at_the_fermi_level_per_eV_per_atom": 0.34, "mean_states_per_eV_per_atom_in_ranges_from_the_fermi_level": {"−1.5 to 0 eV": 0.5, "−0.3 to 0 eV": 0.48, "0 to 0.3 eV": 0.35, "0 to 1.5 eV": 0.45}, "shares_at_the_fermi_level_percent": {"Cr 3d": 46, "Ta 5d": 33, "Al 3p": 9, "C 2p": 6, "the rest": 6}, "states_at_the_fermi_level_per_eV_per_atom_of_its_element": {"Ta 5d": 0.45, "Cr 3d": 0.62, "Al 3p": 0.12, "C 2p": 0.078}}, "structure": {"cell": {"a": 3.005, "c": 13.459}, "sites": [["Ta", "2b", "1/3", "2/3", 0], ["Cr", "2b", "1/3", "2/3", 0.3274], ["Al", "2b", "1/3", "2/3", 0.6683], ["C", "2a", 0, 0, 0.4017]], "relaxed_in": "r²SCAN", "starting_structure": "a calculated one from the Open Quantum Materials Database"}, "ground_state": {"method": "r²SCAN", "program": "our DFT code", "energy_above_hull_meV_per_atom": 150, "magnetic_order": "antiferromagnetic"}, "notes_on_the_results": {"notes": ["Part of Ta 5d lies far down, among the s bands, which pull its lower mark down to −8.2 eV, so that isn't given as a value.", "Within 1.5 eV of the Fermi level the density of states, per eV and atom and averaged over about 0.1 eV, is highest (0.66) at −0.40 eV. Within 1.5 eV of the Fermi level it is lowest (0.22) at −1.10 eV.", "The remaining notes are on the crystal's structure and ground state.", "In its magnetic order, a distortion shifts atoms by up to 0.03 Å, which is averaged out in the structure that is given."]}, "run_times": {"this_property": ["Our DFT code, r²SCAN single point with density of states (32 atoms, 144 k-points, 770-point k-mesh for the density of states, spin-polarised): 6.2 min on 16 vCPUs (Intel Xeon)."]}}